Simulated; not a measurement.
{"formula": "BaSr3Mg8", "space_group": "P3m1", "property": "electric field gradients and quadrupole couplings", "method": {"name": "r²SCAN", "program": "dft", "known_error": "In our tests on 74 crystals, 83 quadrupole couplings of various elements lay typically 10% from the measured ones, and within 25% four times in five, though small ones can be far off."}, "notes": ["The gradients are for atoms at rest. Vzz is the tensor's principal value of largest size. A coupling is the size of eQVzz/h, for the isotope's tabulated quadrupole moment Q (Stone, IAEA, INDC(NDS)-0833, 2021). A site's number counts its element's sites in the structure's order."], "caution": "Some of these results are doubtful; see the notes after them.", "values": {"sites": {"Ba": {"Vzz_1e21_V_per_m2": 1.27, "asymmetry": 0.0, "isotope": "137Ba", "quadrupole_coupling_size_MHz": 7.27, "highest_NQR_line_MHz": 3.64}, "Sr1": {"Vzz_1e21_V_per_m2": 2.01, "asymmetry": 0.0, "isotope": "87Sr", "quadrupole_coupling_size_MHz": 14.8, "highest_NQR_line_MHz": 2.47}, "Sr2": {"Vzz_1e21_V_per_m2": 1.48, "asymmetry": 0.0, "isotope": "87Sr", "quadrupole_coupling_size_MHz": 10.9, "highest_NQR_line_MHz": 1.82}, "Sr3": {"Vzz_1e21_V_per_m2": 0.74, "asymmetry": 0.0, "isotope": "87Sr", "quadrupole_coupling_size_MHz": 5.49, "highest_NQR_line_MHz": 0.916}, "Mg1": {"Vzz_1e21_V_per_m2": -0.44, "asymmetry": 0.0, "Vzz_axis": "along c", "isotope": "25Mg", "quadrupole_coupling_size_MHz": 2.13, "highest_NQR_line_MHz": 0.639}, "Mg2": {"Vzz_1e21_V_per_m2": -0.29, "asymmetry": 0.0, "Vzz_axis": "along c", "isotope": "25Mg", "quadrupole_coupling_size_MHz": 1.39, "highest_NQR_line_MHz": 0.418}, "Mg3": {"Vzz_1e21_V_per_m2": -0.13, "asymmetry": 0.49, "Vzz_axis": "at 20° to its shortest bond (to Mg)", "isotope": "25Mg", "quadrupole_coupling_size_MHz": 0.636, "highest_NQR_line_MHz": 0.183}, "Mg4": {"Vzz_1e21_V_per_m2": 0.05, "asymmetry": 0.86, "Vzz_axis": "towards a neighbouring Mg", "isotope": "25Mg", "quadrupole_coupling_size_MHz": 0.239, "highest_NQR_line_MHz": 0.065}}}, "structure": {"cell": {"a": 6.514, "c": 10.475}, "sites": [["Ba", "1a", 0, 0, 0], ["Sr", "1a", 0, 0, 0.3843], ["Sr", "1b", "1/3", "2/3", 0.5025], ["Sr", "1b", "1/3", "2/3", 0.8808], ["Mg", "1c", "2/3", "1/3", 0.441], ["Mg", "1c", "2/3", "1/3", 0.9417], ["Mg", "3d", 0.5015, 0.4985, 0.1942], ["Mg", "3d", 0.8308, 0.1692, 0.6887]], "relaxed_in": "r²SCAN", "starting_structure": "a calculated one from the Alexandria database"}, "ground_state": {"method": "r²SCAN", "program": "dft", "energy_above_hull_meV_per_atom": 4, "magnetic_order": "none"}, "notes_on_the_results": {"notes": ["At Mg3, a coarser mesh of k-points changes the gradient by 17%.", "At Mg4, a coarser mesh of k-points changes the gradient by 66%.", "At Ba, Sr1, Sr2 and Sr3, a coarser mesh of k-points may change the gradient by up to a quarter, or by 0.04 × 10²¹ V/m² where it is small.", "Where the asymmetry is near 1, Vzz's sign and axis say little."]}, "run_times": {"this_property": ["r²SCAN single point with electric field gradients (12 atoms, 600 k-points): 16 s on 16 vCPUs (AMD EPYC).", "r²SCAN single point with electric field gradients (12 atoms, 288 k-points): 28 s on 4 vCPUs (AMD EPYC).", "Together these used 6.1 vCPU-minutes."]}}